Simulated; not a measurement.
{"formula": "Y11Rh4Zn9", "space_group": "Cmmm", "property": "orbital make-up of the electronic states", "method": {"name": "r²SCAN, with Löwdin's projections of the states", "program": "our DFT code", "known_error": "In our tests on 61 crystals, our DFT code and VASP agreed within 0.05 eV on a centre and 1 point on a share nine times in ten, but another choice of orbitals often changes a share by 10 to 60% of itself, and typically moves a centre by 0.1 eV, or by 0.3 for an early metal's d and 0.7 for a metal's p."}, "notes": ["Our DFT code projects the states on free atoms' orbitals, made orthogonal by Löwdin's method, and our own script averages over energy, so counts and shares are approximate.", "A shell's centre is the mean energy of the middle 80% of its filled states, over all its element's atoms, and its marks are the means around their 10% and 90% points. Its count includes its share of the bonds, so a formally empty shell has one too.", "In our tests against measurement (in arXiv:1505.05245 and arXiv:2007.11150), r²SCAN put the d states of Zn and Cd 1.6 to 3.2 eV too high.", "Energies are from the Fermi level, and states are counted down to −12 eV, or −17 for Y 4d and Zn 3d. A shell may have gaps between its marks, so its centre is a mean and needn't be a level. Weight in a distant band can pull a mark far out, and the centre too.", "Densities of states are of both spins, and are converged to about 5%, except beside narrow peaks and in dips. Those at the Fermi level are averaged over about 0.1 eV, so beside a steep edge they take in its tail.", "The rest of the states lies in shells that aren't named, such as most elements' outer s, or in no orbital, as between the atoms. Most metals' empty p shells aren't projected on, so their neighbours' counts and shares take in part of that weight.", "The d shell of Y is wide enough to take in part of the neighbours' states, so its weight in the filled states and at the Fermi level can be too high."], "structure": {"cell": {"a": 13.753, "b": 20.434, "c": 3.666}, "sites": [["Y", "2a", 0, 0, 0], ["Y", "4g", 0.2808, 0, 0], ["Y", "4i", 0, 0.1713, 0], ["Y", "4i", 0, 0.3651, 0], ["Y", "8p", 0.2469, 0.1685, 0], ["Rh", "8q", 0.1426, 0.4089, 0.5], ["Zn", "2c", 0.5, 0, 0.5], ["Zn", "8q", 0.1058, 0.2651, 0.5], ["Zn", "8q", 0.1346, 0.0762, 0.5]], "relaxed_in": "r²SCAN", "starting_structure": "a calculated one from the Alexandria database"}, "values": {"filled_shells": {"Y 4d": {"electrons_per_atom": 2.4, "centre_eV": -1.93, "lower_mark_eV": -4.6, "upper_mark_eV": -0.3}, "Rh 4d": {"electrons_per_atom": 8.5, "centre_eV": -2.52, "lower_mark_eV": -3.4, "upper_mark_eV": -1.5}, "Zn 3d": {"electrons_per_atom": 9.9, "centre_eV": -7.17, "lower_mark_eV": -7.3, "upper_mark_eV": -7.0}}, "states_at_the_fermi_level_per_eV_per_atom": 0.55, "mean_states_per_eV_per_atom_in_ranges_from_the_fermi_level": {"−1.5 to 0 eV": 0.6, "−0.3 to 0 eV": 0.62, "0 to 0.3 eV": 0.58, "0 to 1.5 eV": 0.57}, "shares_at_the_fermi_level_percent": {"Y 4d": 63, "Rh 4d": 7, "Zn 3d": 1, "the rest": 30}, "states_at_the_fermi_level_per_eV_per_atom_of_its_element": {"Y 4d": 0.76, "Rh 4d": 0.23, "Zn 3d": 0.012}}, "ground_state": {"method": "r²SCAN", "program": "our DFT code", "energy_above_hull_meV_per_atom": 27, "magnetic_order": "none"}, "notes_on_the_results": {"notes": ["Within 1.5 eV of the Fermi level the density of states, per eV and atom and averaged over about 0.1 eV, is highest (0.71) at −0.30 eV. Within 1.5 eV of the Fermi level it is lowest (0.45) at +1.20 eV."]}, "run_times": {"this_property": ["Our DFT code, r²SCAN single point with density of states (24 atoms, 90 k-points, 648-point k-mesh for the density of states): 62 s on 16 vCPUs (AMD EPYC)."]}}